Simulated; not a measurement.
{"formula": "SrCu2Te2", "space_group": "P-3m1", "property": "band gap under pressure", "method": {"name": "r²SCAN+rVV10, from cells of slightly less and more volume with the shape and atoms relaxed, at 0 K", "program": "dft", "known_error": "In our tests of r²SCAN on nine mostly stiff crystals without moments, the gap's dE/d ln V was on average 1.0 eV from the measured one and its dE/dP 7 meV per GPa, though a soft crystal's error per GPa can be many times that."}, "notes": ["The slopes leave out spin–orbit coupling, which can change them.", "The remaining notes are on the crystal's structure and ground state.", "r²SCAN+rVV10 puts Cu's and Ag's filled d levels too high, so such a compound's gap is typically 0.6 to 1.1 eV too narrow, and can close.", "With spin–orbit coupling a gap in r²SCAN+rVV10 is usually too narrow, so it needn't be nearer the real one than the gap without."], "caution": "Some of these results are doubtful; see the notes after them.", "structure": {"cell": {"a": 4.41, "c": 7.433}, "sites": [["Sr", "1a", 0, 0, 0], ["Cu", "2d", "1/3", "2/3", 0.3614], ["Te", "2d", "1/3", "2/3", 0.7246]], "relaxed_in": "r²SCAN+rVV10", "starting_structure": "a calculated one from the Alexandria database"}, "values": {"gap_slope_with_pressure_meV_per_GPa": null, "gap_slope_with_log_volume_eV": null, "least_direct_gap_slope_with_log_volume_eV": -1.45, "hydrostatic_bulk_modulus_GPa": 55.8}, "ground_state": {"method": "r²SCAN+rVV10", "program": "dft", "energy_above_hull_meV_per_atom": 98, "band_gap_eV": 1.18, "band_gap_with_spin_orbit_eV": 1.01, "magnetic_order": "none"}, "notes_on_the_results": {"notes": ["With 2% less and more volume (steps of 0.02 in ln V), and the shape and atoms relaxed, the pressure changes by +1.17 and −1.06 GPa, which is a bulk modulus of 55.8 GPa. Each 1% of volume changes a by 0.32% and c by 0.36%.", "The r²SCAN+rVV10 gap changes by −13 meV when squeezed and by −16 meV when stretched. Those make no single slope, as the bottom of the conduction bands moves to another k-point when stretched. The squeezed side alone gives a dE/d ln V of 0.65 eV and the stretched side −0.80, and neither counts as a result.", "The least direct gap changes by +30 meV when squeezed and by −28 meV when stretched, so its dE/d ln V is −1.45 eV and its dE/dP is 26.1 meV per GPa.", "In this method a strain lowers the structure's energy, so it is mechanically unstable, and these results are for it with its symmetry kept.", "The remaining notes are on the crystal's structure and ground state.", "Another structure of this formula, one built by analogy in space group Pnma, lies 39 meV per atom below the crystal."]}, "run_times": {"this_property": ["r²SCAN+rVV10 relaxation in a fixed cell, 2 runs (5 atoms, 375 k-points): 8 s (4 steps) and 14 s (1 step) on 4 vCPUs.", "r²SCAN+rVV10 relaxation in a fixed cell, 3 runs (5 atoms, 375 k-points): from 8 s (4 steps) to 10 s (3 steps) on 16 vCPUs (Intel Xeon), summing to 26 s.", "r²SCAN+rVV10 single point with band energies, 3 runs (5 atoms, bands at 47 k-points): from 10 s to 11 s (both of those: 75 k-points) on 4 vCPUs (Intel Xeon), summing to 32 s.", "Together these used 11 vCPU-minutes."]}}